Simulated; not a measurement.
{"formula": "CaCr4O8", "space_group": "R-3m", "property": "plasma frequency and Fermi velocity", "method": {"name": "r²SCAN+U (U = 1 eV on Cr)", "program": "The DFT code and BoltzTraP2 26.3.1", "known_error": "In our tests on 28 metals, its plasma frequencies missed the measured ones by 13% in the median and were mostly too high, most of all in the magnets Fe and FeSn, at 1.7 and 2.6 times the measured."}, "notes": ["BoltzTraP2 interpolated the bands from 1064 irreducible k-points. The sums over the Fermi surface are at 300 K, without spin–orbit coupling. The plasma frequency is Drude's, unscreened. All electrons are taken to have one mean free path λ, which isn't calculated. Correlations that make electrons heavier are left out.", "These figures depend on the U, and this method can leave a real Mott insulator metallic.", "These are the figures of the magnetic order that is given, and can change much with that order.", "The remaining notes are on the crystal's structure and ground state.", "r²SCAN+U can choose the wrong magnetic order, or give one to a crystal that really has none."], "caution": "Some of these results are doubtful; see the notes after them.", "structure": {"cell": {"a": 5.809, "c": 16.529}, "sites": [["Ca", "3a", 0, 0, 0], ["Cr", "3b", 0, 0, 0.5], ["Cr", "9d", 0.5, 0, 0.5], ["O", "6c", 0, 0, 0.2229], ["O", "18h", 0.1645, 0.8355, 0.1052]], "relaxed_in": "r²SCAN+U (U = 1 eV on Cr)", "starting_structure": "a calculated one from the Alexandria database"}, "values": {"plasma_frequency_eV": 1.28, "rms_fermi_velocity_1e5_m_per_s": 1.57, "resistivity_times_mean_free_path_1e-16_ohm_m2": 54.5, "lowest_plasma_frequency_eV": 0.18, "highest_plasma_frequency_eV": 1.56, "resistivity_times_mean_free_path_along_best_axis_1e-16_ohm_m2": 37.0, "resistivity_times_mean_free_path_along_worst_axis_1e-16_ohm_m2": 995, "spin_polarisation_of_current_percent": 100}, "ground_state": {"method": "r²SCAN+U", "program": "dft", "energy_above_hull_meV_per_atom": 108, "magnetic_order": "ferromagnetic", "kind_of_order_is_decided_in_this_method": false}, "notes_on_the_results": {"notes": ["The plasma frequency is 1.56 eV in the ab plane and 0.18 along c, with a root mean square of 1.28.", "The resistivity times λ is 37.0 × 10⁻¹⁶ Ω m² in the ab plane and 995 along c, with a harmonic mean of 54.5.", "The mean plasma frequency is 1.28 eV for the majority spin and 0.00 eV for the minority spin, which add in squares. In these sums the two spins have 0.31 and 0.00 states per eV and atom. With one relaxation time, the current's spin polarisation is 100%, in favour of the majority spin.", "A plasma frequency under 0.2 eV may be mostly the k-mesh's noise.", "The remaining notes are on the crystal's structure and ground state.", "The magnetic order is undecided, since the lowest states are too close to rank with confidence.", "The crystal comes out as a metal with its U, which suits insulators: a U favours moments, and an order of charges or orbitals that would open a gap can be missed."]}, "run_times": {"this_property": ["r²SCAN+U single point with band energies, 8 runs (13 atoms, 784 k-points, spin-polarised): from 24 s (bands at 320 k-points) to 41 s (bands at 165 k-points) on 16 vCPUs, summing to 4.2 min.", "BoltzTraP2, band interpolation and Boltzmann transport, 4 runs (13 atoms, 8 bands): from 3 s (55 irreducible k-points) to 11 s (1,064 irreducible k-points) on 4 vCPUs (AMD EPYC), summing to 23 s.", "Together these used 68 vCPU-minutes."]}}